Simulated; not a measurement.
{"film": "amorphous Ga–Zn oxide (Ga:Zn = 1:5)", "defect": "an oxygen vacancy", "method": "Plane-wave PAW DFT in VASP 6.6.1, with the potentials In_d, Ga_d_GW, Zn, O and H, at 450 eV, in a periodic amorphous cell of about 72 metal atoms, made self-consistent at the one k-point (¼, ¼, ¼). Each run begins with a rough one in PBEsol, which in a charged cell gives a BRMIX warning, as it starts from neutral atoms. Every run is a single point at a structure that r²SCAN relaxed in our DFT code, in a cell that a learned potential had quenched. A defect's structure is a minimum from a search about one site. It needn't be the lowest there, nor its charge the stable one. The cell has one defect for about 100 O, and a uniform background cancels any charge. Its O are matched to the perfect film's by the least movement, which also names any vacant site, and a distance from the defect is from the nearest of that site and its H. r²SCAN and LAK are meta-GGAs, and HSE06 is a screened hybrid. A shift is a core electron's binding energy, as XPS sees it, less its element's mean in the perfect cell. An initial-state shift has no hole, and is that of the depth of r²SCAN's 1s level, for the metals too. A shift with the hole comes from the cost in total energy of taking an electron from one atom's O 1s, In 3d, Ga 2p or Zn 2p shell and out of the cell, while the valence electrons relax, without spin, and the atoms and the other core electrons are held. That cost less the 1s level's depth is set against its mean over eight O, or two atoms of that metal, drawn at random from the perfect cell, and the difference is added to the initial-state shift. A defect's cell is aligned with the perfect one on the levels of the half of the atoms that lie furthest from the defect. The atoms described are any hydroxyl's O, the nearest metal to any H on metal and, where electrons are trapped, the nearby metal or pair of metals whose spheres gain most s electrons in r²SCAN. Beside an H, those must also match the metals that hold the electrons in our DFT code. If that leaves no O or no metal, the most changed one is added, which is that within 4 Å whose 1s level the defect moves most, up or down. In, Ga and Zn count as bonded to O within 2.65, 2.35 and 2.5 Å, and to H within 2.45, 2.2 and 2.25, and H to O within 1.3.", "film's_making": "The film is modelled by 7 cubic, periodic and stoichiometric cells of 150 atoms, with no surface and no hydrogen of their own. A learned potential cooled each from a melt, at 30 K/ps from 1,900 to 700 K, at no pressure. Most compositions were cooled more slowly, but those like this one then tend to crystallise. 1 more of this film's cells was dropped for beginning to crystallise. r²SCAN relaxed the cells to zero pressure, though a cube keeps a shear stress of about 1 GPa, and aged them: it put a vacancy (neutral, and +2) or a proton at each O, or a hydride beside each metal atom, relaxed, undid that and relaxed again, and kept any form that was over 0.04 eV lower with no O–O or metal–metal bond. A wider search can still find lower ones. A sputtered or ALD film isn't made so, and its structure may differ.", "known_errors": "An initial-state shift can have the wrong sign beside a defect: in our first 450 or so defects, r²SCAN's hole added 0.4 to 1.0 eV at a hydroxyl, and took 0.3 to 1.0 eV from a metal with trapped electrons, 0.2 ± 0.1 from a hydride's metal and 0.1 ± 0.2 from an O beside a vacancy. Beside a charged defect that was alone, with no free carriers, the shifts would be roughly 0.2 eV higher for each positive charge and lower for each negative one, which can be 100% of them, and that isn't added. The few drawn atoms leave the zero of the shifts with a hole unsure by about 0.04 eV, or 8% of a shift of 0.5 eV. In five defects' cells, a cutoff of 600 eV or four k-points moved r²SCAN's shifts by at most 0.01 eV, or 2% of their mean size. Between gases, such shifts were within about 5% of those of PySCF with all electrons, though each metal had only two or three gases. No larger cell was tried, and no second code has repeated a film.", "lab_check": "Against hydroxyls' measured O 1s shifts in eight crystalline hydroxides and oxyhydroxides, r²SCAN's were 14% (0.16 eV) off on average, mostly too small, which passes our bar of 25%. LAK's and HSE06's were 12% off. In amorphous InGaZnO₄, ZnGa₂O₄ and ZnAl₂O₄, seven separations of O 1s from a metal's line, less the same in that metal's own oxide, were 92% (0.23 eV) off in r²SCAN, which misses that bar, though the sources themselves scatter by 0.1 to 0.3 eV. The shifts of metal–metal bonds in GaSe and InSe had the right sign and were 33% too small, but are too few for a test. No shift at a vacancy or a hydride was checked.", "series": "XPS shifts: oxygen vacancies in amorphous Ga–Zn oxide (Ga:Zn = 1:5)", "cell": {"name": "cell 2, site 142", "atoms_with_no_defect": "Ga12 Zn60 O78", "side_Å": 12.43, "film's_density_g/cm³": 5.27}, "charge": "0", "metals_about_the_vacant_site_in_the_perfect_film": "Zn4", "atoms_within_4_Å_of_the_defect_or_described_below,_by_their_numbers_in_this_cell,_xyz_in_Å": "the vacant site: 0.00 0.00 0.00; Zn 29: 0.07 1.20 -1.04; Zn 21: -1.53 0.24 0.70; Zn 36: 1.30 -0.61 0.96; Zn 55: 0.01 -1.53 -1.16; O 143: 1.67 -2.19 -0.33; O 125: -1.50 -0.35 2.56; O 87: -1.47 -2.59 -0.57; O 114: 1.52 1.19 -2.36; O 121: -3.07 -0.27 -0.45; O 134: 0.08 3.09 -0.49; O 102: 1.05 -2.13 2.20; O 112: -1.32 1.25 -2.69; O 78: 2.90 0.14 1.73; O 110: -2.50 2.00 1.48; O 104: -0.10 -1.70 -3.12; Zn 60: -1.30 1.60 3.09; Zn 70: -1.18 3.40 1.05; Zn 30: -3.02 1.40 -1.77; Zn 19: -0.41 -1.83 3.27; O 95: 0.06 2.88 2.52; Zn 38: 2.82 1.97 1.69; Zn 40: 1.44 -0.48 -3.53; Ga 7: -3.01 -2.03 -1.29; Ga 1: 1.59 -3.46 1.09", "atoms": [{"line": "O 1s of atom 143", "is": "the most changed O within 4 Å", "neighbours_(and_how_many_O_each_metal_has)": "Ga at 1.91 Å (4 O), Zn at 1.92 Å (4 O), Zn at 1.97 Å (3 O), Zn at 2.06 Å (3 O)", "from_the_defect_Å": 2.77, "in_the_perfect_film": "Ga at 1.89 Å (4 O), Zn at 1.91 Å (4 O), Zn at 1.98 Å (4 O), Zn at 2.08 Å (4 O)", "moved_from_there_Å": 0.09, "initial-state_shift_in_r²SCAN_eV": 0.35, "of_which_the_change_from_the_perfect_film_eV": 0.19, "shift_with_the_hole_eV": {"r²SCAN": 0.34, "LAK": 0.32, "HSE06": 0.33}}, {"line": "Zn 2p of atom 29", "is": "a metal with a share of the trapped electrons", "neighbours": "O at 1.95, 1.97 and 2.16 Å; nearest metal Zn at 2.55 Å", "from_the_defect_Å": 1.59, "in_the_perfect_film": "O at 1.91, 1.93, 1.95 and 2.05 Å; nearest metal Zn at 2.67 Å", "moved_from_there_Å": 0.35, "s_electrons_gained_in_r²SCAN": 0.05, "initial-state_shift_in_r²SCAN_eV": 1.16, "of_which_the_change_from_the_perfect_film_eV": 1.34, "shift_with_the_hole_eV": {"r²SCAN": 0.31, "LAK": 0.3, "HSE06": 0.26}}], "other_atoms_within_4_Å": {"columns": "the atom (and its neighbours), its distance from the defect in Å, its initial-state shift in r²SCAN, and the change in that from the perfect film, in eV", "rows": ["Zn 21 (3 O, was 4 O) 1.70 1.20 0.93", "Zn 36 (3 O, was 4 O) 1.73 1.05 0.88", "Zn 55 (3 O, was 4 O) 1.92 0.99 0.88", "O 125 (Zn4) 2.99 0.21 0.04", "O 87 (GaZn2) 3.03 0.02 0.14", "O 114 (Zn4) 3.05 -0.07 0.10", "O 121 (Ga2Zn2) 3.12 0.67 -0.05", "O 134 (Zn4) 3.13 -0.04 -0.01", "O 102 (GaZn2) 3.24 -0.13 0.05", "O 112 (Zn4) 3.25 0.01 0.00", "O 78 (Zn4) 3.38 0.41 0.00", "O 110 (Zn4) 3.52 0.06 -0.10", "O 104 (GaZn3) 3.56 0.48 0.00", "Zn 60 (4 O) 3.71 -0.12 -0.03", "Zn 70 (4 O) 3.75 -0.08 -0.04", "Zn 30 (4 O) 3.77 0.28 -0.01", "Zn 19 (4 O) 3.77 -0.04 0.01", "O 95 (GaZn2) 3.83 -0.24 -0.04", "Zn 38 (3 O) 3.83 0.64 -0.02", "Zn 40 (4 O) 3.84 0.12 0.02", "Ga 7 (4 O) 3.85 0.17 0.04", "Ga 1 (4 O) 3.96 0.20 0.09"]}, "initial-state_shifts_in_r²SCAN_of_the_cell's_77_O": {"mean_change_from_the_perfect_film_of_the_12_within_4_Å_eV": 0.03, "greatest_eV": {"here": 0.67, "at_the_same_sites_in_the_perfect_film": 0.72}, "number_over_+0.8_eV": {"here": 0, "at_the_same_sites_in_the_perfect_film": 0}}, "mean_seconds_for_one_hole_on_16_vCPUs,_with_the_last_two_starting_from_r²SCAN's_orbitals": {"the start in PBEsol": 214, "r²SCAN": 256, "LAK": 304, "HSE06": 2046}, "run_times": ["r²SCAN ground state, with core levels and field gradients, in VASP, 2 runs (149 to 150 atoms): 428 to 541 s each on 16 vCPUs (AMD EPYC, Intel Xeon).", "single points with a core hole in r²SCAN, then LAK, then HSE06, in VASP, 2 runs (149 atoms): 2,726 to 2,916 s each on 16 vCPUs (AMD EPYC).", "LAK ground state, with core levels and field gradients, in VASP (149 atoms): 487 s on 16 vCPUs (AMD EPYC).", "HSE06 ground state, with core levels and field gradients, in VASP (149 atoms): 2,109 s on 16 vCPUs (AMD EPYC)."]}